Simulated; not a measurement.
{"formula": "MgZn3F8", "space_group": "Cm", "property": "Seebeck coefficient against doping and temperature", "of": {"carriers": "electrons"}, "method": {"name": "Boltzmann equation at a constant relaxation time, on r²SCAN's bands with spin–orbit coupling", "program": "The DFT code and BoltzTraP2 26.3.1", "known_error": "In our only tests with gaps over 1 eV in r²SCAN, on three oxides and TiCoSb, whose gaps reach 2.2 eV, it fell short of all 14 measured coefficients, typically by a third."}, "notes": ["BoltzTraP2 interpolated the bands from 192 k-points that symmetry leaves distinct, and misses further points near the edges by about 1 meV.", "Each mass is that of one parabolic band with as many electrons and the same conductivity or Seebeck coefficient.", "The values without an axis are for grains of all orientations side by side. In so low a symmetry the axes are the conductivity's principal ones, which are found anew at each doping and temperature.", "While one sign of carrier conducts, the coefficient depends on how the relaxation time changes with energy, and not on its length. The second set of values has scattering in proportion to the density of states, which in doped crystals missed measurements by more, nearly always falling short, and sometimes had the wrong sign.", "The highest power factor is sought among the dopings of 10¹⁷ to 10²¹ per cm³ that give the coefficient the carriers' own sign, and leave the Fermi level within 0.5 eV of the gap.", "Doping only moves the Fermi level in the static crystal's bands, which is crude at 10²¹ per cm³. Phonon drag and polarons are left out, and whether the crystal can be so doped or so heated isn't calculated.", "The remaining notes are on the crystal's structure and ground state.", "The gap of a halide in r²SCAN is typically 25 to 35% too narrow, by our tests."], "caution": "Some of these results are doubtful; see the notes after them.", "structure": {"cell": {"a": 12.755, "b": 3.901, "c": 6.671, "beta": 106.92}, "sites": [["Mg", "2a", 0, 0, 0], ["Zn", "2a", 0.1008, 0, 0.5893], ["Zn", "2a", 0.2994, 0, 0.0063], ["Zn", "2a", 0.3992, 0, 0.5939], ["F", "2a", 0.0616, 0, 0.2927], ["F", "2a", 0.1359, 0, 0.9172], ["F", "2a", 0.2637, 0, 0.6822], ["F", "2a", 0.3294, 0, 0.3028], ["F", "2a", 0.468, 0, 0.9502], ["F", "2a", 0.5605, 0, 0.5982], ["F", "2a", 0.8415, 0, 0.0003], ["F", "2a", 0.9359, 0, 0.6655]], "relaxed_in": "r²SCAN", "starting_structure": "a calculated one from the Alexandria database"}, "values": {"net_doping_per_cm3": [1e+18, 1e+19, 1e+20, 1e+21], "seebeck_coefficient_microvolt_per_K": {"300 K": [-411, -220, -72, null], "600 K": [-501, -305, -129, null], "900 K": [-554, -357, -172, null]}, "seebeck_coefficient_with_scattering_by_density_of_states_microvolt_per_K": {"300 K": [-362, -177, -48, null], "600 K": [-453, -259, -94, null], "900 K": [-506, -310, -130, null]}, "seebeck_coefficient_by_axis_microvolt_per_K": {"best conducting": {"300 K": [-411, -220, -72, null], "600 K": [-501, -305, -130, null], "900 K": [-555, -358, -172, null]}, "second": {"300 K": [-411, -219, -71, null], "600 K": [-500, -305, -129, null], "900 K": [-553, -356, -171, null]}, "third": {"300 K": [-411, -220, -72, null], "600 K": [-501, -305, -129, null], "900 K": [-554, -357, -172, null]}}, "conductivity_over_relaxation_time_1e18_per_ohm_m_s": {"300 K": [0.053, 0.53, 5.1, null], "600 K": [0.052, 0.52, 5.1, null], "900 K": [0.051, 0.51, 5.0, null]}, "conductivity_over_relaxation_time_by_axis_1e18_per_ohm_m_s": {"best conducting": {"300 K": [0.053, 0.53, 5.2, null], "600 K": [0.053, 0.52, 5.2, null], "900 K": [0.052, 0.52, 5.1, null]}, "second": {"300 K": [0.053, 0.53, 5.2, null], "600 K": [0.052, 0.52, 5.1, null], "900 K": [0.051, 0.51, 5.0, null]}, "third": {"300 K": [0.052, 0.52, 5.1, null], "600 K": [0.051, 0.51, 5.0, null], "900 K": [0.05, 0.5, 4.9, null]}}, "fermi_level_above_the_conduction_band_bottom_eV": {"300 K": [-0.06, 0.01, 0.14, null], "600 K": [-0.17, -0.05, 0.13, null], "900 K": [-0.31, -0.12, 0.1, null]}, "conductivity_mass_in_electron_masses": {"300 K": [0.53, 0.53, 0.55, null], "600 K": [0.54, 0.54, 0.55, null], "900 K": [0.55, 0.55, 0.56, null]}, "seebeck_mass_in_electron_masses": {"300 K": [0.53, 0.53, 0.53, null], "600 K": [0.53, 0.53, 0.53, null], "900 K": [0.53, 0.53, 0.54, null]}, "highest_power_factor_over_relaxation_time_1e10_W_per_m_K2_s": {"300 K": 3.0, "600 K": 8.5, "900 K": 15}, "doping_at_that_power_factor_per_cm3": {"300 K": 3e+19, "600 K": 1e+20, "900 K": 2e+20}, "seebeck_coefficient_at_that_power_factor_microvolt_per_K": {"300 K": -130, "600 K": -132, "900 K": -135}, "gap_of_these_bands_eV": 4.77}, "ground_state": {"method": "r²SCAN", "program": "dft", "energy_above_hull_meV_per_atom": 68, "magnetic_order": "none"}, "notes_on_the_results": {"notes": ["The bands have a gap of 4.77 eV, against a gap of 4.78 eV without spin–orbit coupling.", "Within 0.3 eV of their bottom, the conduction bands have minima at Γ (one valley).", "A null Seebeck coefficient at one doping is where the Fermi level would lie over 0.5 eV beyond the gap, which wasn't calculated."]}, "run_times": {"this_property": ["r²SCAN+SOC single point with band energies, 3 runs (12 atoms, 72 k-points): from 12 s (bands at 72 k-points) to 25 s (bands at 118 k-points) on 16 vCPUs, summing to 57 s.", "BoltzTraP2, band interpolation and Boltzmann transport (12 atoms, 18 bands, 192 irreducible k-points): 8 s on 4 vCPUs (AMD EPYC).", "BoltzTraP2, band interpolation and search for valleys (12 atoms, 18 bands, 192 irreducible k-points): 3 s on 4 vCPUs (AMD EPYC).", "Together these used 16 vCPU-minutes."]}}